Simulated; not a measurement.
{"formula": "GdCrPoO6", "space_group": "P-31c", "property": "relaxed structure and formation energy", "method": {"name": "r²SCAN", "program": "our DFT code", "known_error": "On oxides and halides in our tests, it missed measured formation enthalpies by 0.07 eV per atom and volumes by 1% on average."}, "notes": ["DFT took every step of the relaxation. No distortion of lower symmetry was looked for, except any that an order of spins or orbitals brings, so the crystal may be unstable against one.", "The values with spin–orbit coupling rest on a further run, with no atom moved and the spins started along c. All the others leave it out. In our tests on six compounds, our DFT code and VASP differed by 0.01 eV per atom on average in the coupling's effect on the formation energy.", "The hull is built from a list of measured and predicted phases of these elements, in the same method. Most of those were relaxed by a learned potential and then loosely by DFT, which in a few left the potential's cell as it was.", "In our tests the cohesive energies of 22 transition metals missed by 0.4 eV per atom on average, and a compound carries its elements' errors in proportion.", "Without spin–orbit coupling, which lowers free atoms of Tl, Pb, Bi and Po, the cohesive energy is too high.", "The density takes Po's mass number as 209.", "Our list of phases has no other structure of this formula, so none was compared.", "Nearly all the compounds of Po from which the hull is built are copies of like elements' compounds, so a missing competing phase is likelier than usual.", "Polonium has no stable isotope, so this crystal is radioactive.", "Its gap is called direct or indirect in the zone of the magnetic cell, which is twice as large as the crystal's primitive cell and folds its bands.", "r²SCAN can choose the wrong magnetic order, or give one to a crystal that really has none."], "caution": "Some of these results are doubtful; see the notes after them.", "structure": {"cell": {"a": 5.271, "c": 9.866}, "sites": [["Gd", "2b", 0, 0, 0], ["Cr", "2c", "1/3", "2/3", 0.25], ["Po", "2d", "2/3", "1/3", 0.25], ["O", "12i", -0.0188, 0.3496, 0.639]], "relaxed_in": "r²SCAN", "before_relaxation": {"source": "a guess, made by putting other elements into another crystal's structure, with its cell estimated from like compounds, by learned potentials and a fit to DFT's volumes", "space_group": "P-31c", "cell": {"a": 5.371, "c": 9.578}, "sites": [["Gd", "2b", 0, 0, 0], ["Cr", "2c", "1/3", "2/3", 0.25], ["Po", "2d", "2/3", "1/3", 0.25], ["O", "12i", 0.0091, 0.3682, 0.6418]]}}, "values": {"formation_energy_eV_per_atom": -2.086, "energy_above_hull_meV_per_atom": 140, "cohesive_energy_eV_per_atom": 5.06, "band_gap_eV": 0.75, "gap_is_direct": false, "least_direct_gap_eV": 0.81, "density_g_per_cm3": 7.19, "volume_Å3_per_atom": 13.19, "magnetic_order": "antiferromagnetic", "kind_of_order_is_decided_in_this_method": true, "net_moment_μB_per_formula_unit": 0.0, "formation_energy_with_spin_orbit_eV_per_atom": -2.006, "band_gap_with_spin_orbit_eV": 0.77, "dimensions_of_bonding": 3, "is_polar": false, "nearest_neighbours_Å": {"Cr–O": 1.95, "Po–O": 2.08, "Gd–O": 2.34}, "neighbours": {"Gd": "6 O at 2.34 Å [GdO₆ octahedron]", "Cr": "6 O at 1.95 Å [CrO₆ octahedron, angles 85 to 92°]", "Po": "6 O at 2.08 Å [PoO₆ octahedron, angles 79 to 95°]", "O": "1 Cr at 1.95 Å, 1 Po at 2.08 Å (Cr–O–Po 98°) and 1 Gd at 2.34 Å"}, "shortest_distances_of_other_pairs_Å": {"Cr–Po": 3.04, "Gd–Cr": 3.92, "Gd–Po": 3.92}, "lowest_mixture_of_other_formulas": [{"formula": "GdCrO4", "space_group": "I4_1/amd", "share_of_atoms": 0.667, "formation_energy_eV_per_atom": -2.795, "structure_is_from": "the Materials Project"}, {"formula": "PoO2", "space_group": "Pbca", "share_of_atoms": 0.333, "formation_energy_eV_per_atom": -1.09, "structure_is_by_analogy": true}], "energy_above_that_mixture_meV_per_atom": 140}, "notes_on_the_results": {"notes": ["Through its 6 O, Gd shares corners with 6 Cr and 6 Po. Through its 6 O, Cr shares edges with 3 Po, and corners with 6 Gd. Through its 6 O, Po shares edges with 3 Cr, and corners with 6 Gd.", "The formation energy is relative to ferromagnetic hcp Gd, antiferromagnetic bcc Cr, simple cubic Po and O₂ molecules.", "The PoO₂ in the mixture lies 73 meV per atom below a measured form, which is in space group Fm-3m (COD 1534201).", "The relaxed crystal is itself among the listed phases, one built by analogy with a form of GdCrTeO₆.", "A non-collinear magnetic order, of which none was calculated, is likely to be lower.", "Spin–orbit coupling changes the gap by at most a third, and on average narrows the direct gaps by under a third of the least one, so the bands are taken not to be inverted by it. Its band edges weren't searched for again with spin–orbit coupling, so its gap with that may be too wide.", "Without a U, the gap in r²SCAN of a compound with moments on an open d shell can be several times too narrow."]}, "run_times": {"relaxation_and_ground_state": ["Our DFT code, r²SCAN single point, 7 runs (18 atoms, spin-polarised): from 50 s (75 k-points, light settings) to 2.1 min (48 k-points) on 4 vCPUs (Intel Xeon), summing to 11 min.", "Our DFT code, r²SCAN single point, 8 runs (spin-polarised): from 15 s (36 atoms, 54 k-points, light settings) to 10 min (18 atoms, 192 k-points) on 16 vCPUs, summing to 25 min.", "Our DFT code, r²SCAN relaxation, 3 runs (spin-polarised): from 83 s (18 atoms, 75 k-points, 3 steps) to 24 min (36 atoms, 54 k-points, 7 steps) on 16 vCPUs (Intel Xeon), summing to 27 min.", "Our DFT code, r²SCAN single point with band energies, 3 runs (36 atoms, spin-polarised): from 1.9 min (24 k-points, bands at 14 k-points) to 20 min (90 k-points, bands at 114 k-points) on 16 vCPUs, summing to 24 min.", "Our DFT code, r²SCAN+SOC single point with band energies (36 atoms, 24 k-points, bands at 14 k-points): 51 min on 16 vCPUs (Intel Xeon).", "Together these used 35 vCPU-hours."]}}